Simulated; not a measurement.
{"formula": "KNa2HgF6", "space_group": "R3", "property": "magnetocrystalline anisotropy and orbital moments", "method": {"name": "r²SCAN with spin–orbit coupling, by second variation with a local stand-in for r²SCAN's exchange–correlation kernel in the spins' response", "program": "dft", "known_error": "On 20 ferromagnetic metals in our tests, given their measured structures and orders, it had the measured easy direction for 15 and the anisotropy constant within a factor of two for 10, but another order can reverse its sign."}, "notes": ["These values belong to the calculated collinear order, which may well not be the real one, and another order would have others.", "The finest k-mesh has 2,744 points, with 95 empty bands and a smearing of 0.1 eV.", "An element's sites are numbered as they come in the structure.", "The remaining notes are on the crystal's structure and ground state.", "Without a U, r²SCAN can turn an insulating oxide or halide with moments into a metal.", "r²SCAN can give a metal moments that are too large, or that the real one lacks, and can choose the wrong order."], "caution": "The crystal's structure or ground state is in some doubt; see the notes after the results.", "structure": {"cell": {"a": 5.88, "c": 15.746}, "sites": [["K", "3a", 0, 0, 0], ["Na", "3a", 0, 0, 0.2106], ["Na", "3a", 0, 0, 0.7248], ["Hg", "3a", 0, 0, 0.5215], ["F", "9b", 0.0042, 0.3468, 0.7907], ["F", "9b", 0.0925, 0.729, 0.2819]], "relaxed_in": "r²SCAN", "starting_structure": "a calculated one from the Alexandria database"}, "values": {"anisotropy_constant_MJ_per_m3": null}, "ground_state": {"method": "r²SCAN", "program": "dft", "energy_above_hull_meV_per_atom": 65, "magnetic_order": "ferromagnetic", "kind_of_order_is_decided_in_this_method": false}, "notes_on_the_results": {"notes": ["None of the figures below is given as a value, since it is an oxide or a halide that comes out as a metal, which is often false and then spoils the anisotropy.", "Spin–orbit coupling is added to the collinear state by second variation. In r²SCAN the spin moments within atomic spheres are Hg 0.28, F1 0.11, F2 0.14 μB. The net spin moment gives μ₀M = 0.07 T.", "The easy axis comes out as c. Spins at right angles to it, along a, cost 0.0102 meV per magnetic atom more, so K = 0.0104 MJ/m³, to within about 0.0107 from the k-points and their smearing.", "Orbital moments within atomic spheres, in second variation, with the spins along c and then along a, and positive where parallel to the atom's spin: Hg 0.129 and 0.130; F1 −0.008 and −0.007; F2 −0.006 and −0.006 μB.", "The remaining notes are on the crystal's structure and ground state.", "The magnetic order is undecided, since the lowest states are too close to rank with confidence.", "The Hg ions lie on a symmetry axis and, by a rough count from the net moment, may have their d level partly filled. Uniform strains that split it led to no clearly lower state, but no run started from a Jahn–Teller distortion that alternates from ion to ion. So r²SCAN could have missed a gap that needs such a distortion, or an order of the orbitals or charges."]}, "run_times": {"this_property": ["r²SCAN single point with force-theorem magnetic anisotropy, 2 runs (10 atoms, 7×7×7 k-mesh, spin-polarised): 69 s and 3.8 min (14×14×14 k-mesh for the non-self-consistent bands) on 16 vCPUs (Intel Xeon).", "pymatgen, Ewald sums of magnetic dipoles: 1 s on 4 vCPUs (AMD EPYC).", "Together these used 79 vCPU-minutes."]}}